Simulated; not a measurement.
{"step": "AlClF2* → AlClF* + F*", "face": "NiAl(110)", "about": "Part of a network of reactions for the thermal atomic layer deposition of NiAl on itself. The slab was cut from the crystal at rev-vdW-DF2's lattice (a = 2.881 Å), and is 6.2 Å thick, with its lowest 50% of atoms held and Al and Ni outermost. In rev-vdW-DF2 it had the lowest surface energy of 8 endings of 5 low-index faces that aren't polar, each in its smallest cell, at chemical potentials midway between those of the film's equilibria with its two neighbouring solids. In rev-vdW-DF2's tests of this slab with Cl, CO and an adatom, a finer k-mesh than the energies' moved an energy of adsorption by up to 0.02 eV (1.2%), a wider cell (where the site was the same) by 0.01 eV (1.1%), and more held layers by 0.04 eV (2.9%), where the percentages are of those energies' mean size.", "method": "Plane-wave PAW DFT in our DFT code. rev-vdW-DF2 made the structures and vibrations, from starts that learned potentials proposed, and r²SCAN+rVV10, optB88-vdW and RPBE are single points on those structures. optB88-vdW is close kin to rev-vdW-DF2, so their agreement shows little, and RPBE has no dispersion, so it binds large fragments too weakly. A star marks what is adsorbed. Each fragment is alone in its cell on a clean face, where a film that grows is crowded and rough. Energies are electronic, with no zero-point energy unless they say so. The slab is Al32Ni32, with its lowest 32 atoms held, in a cell of 0.94 nm² by 22.5 Å, with a dipole correction. Its k-mesh is 2×2 shifted for structures and 3×3 for energies, which are extrapolated from a Gaussian smearing of 0.2 eV. Each energy had a search for lower electronic states. rev-vdW-DF2's also tested for a magnet, and the other methods have spin only where it found one. Wavenumbers are with the slab held still, so by the reduced mass the stretch of a bond to one of its atoms is too low, by up to about half where that atom is much the lighter. Reactants and products are each at their lowest found, and apart, from runs that aren't among those timed here. Free molecules and solids were relaxed in rev-vdW-DF2 too, in cells and meshes of their own, and each method has one cutoff for them and the slab. Atoms count as bonded within 1.22 times the sum of their covalent radii plus 0.1 Å, and hollows of different stacking aren't told apart.", "search": "The learned potential PET-MAD began 18 scans and 40 guesses with the bonds half made, and refined the lowest, which it also tried at 24 other places. Another learned potential climbed from 32 copies of the lowest tops. DFT tried 4 of the lowest paths, and a lower one may exist. Moves between sites and conformers are taken to be faster than the step. One calculator jumped between all these structures, which is the likely cause of any warning on its trajectory's energy.", "known_errors": ["Against 15 barriers of small molecules on Ru, Rh, Ir and NiAl, derived from measurements (three are those of functionals that match molecular beams, one of them RPBE), the mean absolute error was 0.41 eV (46% of the mean size) in rev-vdW-DF2, 0.50 (55%) in r²SCAN+rVV10, 0.35 (39%) in optB88-vdW and 0.16 (18%) in RPBE. On average rev-vdW-DF2 put the 7 from the gas 0.56 eV (77%) too low, the 5 splittings on the surface 0.29 eV (31%) too low and the 3 recombinations 0.28 eV (22%) too high. In rev-vdW-DF2, 29 differences between them of over 0.2 eV (0.87 on average) were 58% off, and 86% had the right sign. So rev-vdW-DF2 missed our pass mark (0.2 eV and 25%, with differences under 50% off and 85% right in sign). RPBE met it. Trends between faces are barely tested. No measured case had a halogen, a precursor or a large ligand, or was on Mo or a silicide.", "In all 26 whole reactions that were checked against tabulated enthalpies (of metal halides, carbonyls and RuO₄), all four methods put the way from the gaseous precursor to the film too far uphill, by a mean 1.6 to 1.9 eV a molecule (47% to 57% of the mean size). Their spread doesn't show this error, and how it's shared among the steps is unknown.", "A random 162 steps were searched again on PET-MAD alone, about three times as hard and from another seed. In rev-vdW-DF2 its top was over 0.1 eV lower (about 14% of a typical barrier) in 24, and that much higher in 11. Only 10 of the lower ones were converged saddles that lead to the products, and those were at most 0.5 eV lower.", "As a test of the program alone, VASP made r²SCAN+rVV10 single points on the same structures for 1099 steps of smaller fragments without spin. Its barriers differed from our DFT code's by a mean 0.004 eV (0.6% of their mean size), and by at most 0.03."], "outcome": "The top is a saddle that was converged on DFT's forces, with a negative curvature along its mode. DFT relaxations from its two sides gave the structures before and after it. Those could stop at 0.05 eV/Å, so either may be a shelf and no true minimum.", "top_above_the_reactants_eV": {"rev-vdW-DF2": 0.78, "r²SCAN+rVV10": 0.92, "optB88-vdW": 0.78, "RPBE": 0.74, "range": "0.18 eV, 22% of their mean size (0.14 eV without RPBE)"}, "top_above_the_free_molecule_eV": {"rev-vdW-DF2": -1.12, "r²SCAN+rVV10": -1.27, "optB88-vdW": -1.18, "RPBE": -0.42, "range": "0.85 eV, 85% of their mean size (0.15 eV without RPBE)", "signs": "agree"}, "reaction_energy_eV": {"rev-vdW-DF2": 0.68, "r²SCAN+rVV10": 0.78, "optB88-vdW": 0.69, "RPBE": 0.6, "range": "0.18 eV, 26% of their mean size (0.10 eV without RPBE)", "signs": "agree"}, "rates": {"about": "By transition-state theory, at kT/h over the highest in free energy of the top and the two sides, with no tunnelling, diffusion or count of equivalent paths. Where two fragments meet, a constant is per site, and is to be multiplied by both coverages. The adsorbate's atoms vibrate harmonically on a rigid slab, with imaginary modes and those under 50 cm⁻¹ raised to that, which understates the entropy of what is loosely bound.", "°C": [200, 300, 400], "forward": {"rev-vdW-DF2_zero_point_change_to_the_top_eV": -0.03, "rev-vdW-DF2_prefactor_over_the_top_at_300_°C_per_s": "1.4e+13", "log10_rate_constant_per_s": {"rev-vdW-DF2": [5.2, 6.6, 7.6], "r²SCAN+rVV10": [3.6, 5.3, 6.5], "optB88-vdW": [5.1, 6.5, 7.6], "RPBE": [5.6, 6.9, 7.9], "range": [2.0, 1.6, 1.4], "range_without_RPBE": [1.6, 1.3, 1.1]}}, "backward": {"rev-vdW-DF2_zero_point_change_to_the_top_eV": -0.01, "rev-vdW-DF2_prefactor_over_the_top_at_300_°C_per_s": "1.8e+12", "log10_rate_constant_per_s": {"rev-vdW-DF2": [11.3, 11.5, 11.6], "r²SCAN+rVV10": [10.8, 11.1, 11.2], "optB88-vdW": [11.4, 11.5, 11.6], "RPBE": [10.9, 11.1, 11.3], "range": [0.6, 0.4, 0.4], "range_without_RPBE": [0.6, 0.4, 0.4]}}, "from_the_gas": {"about": "Of an ideal gas that is trapped at every collision, and then either leaves or takes this step, on 15 sites a nm².", "collisions_per_site_and_s_at_10_Pa": [8100.0, 7300.0, 6800.0], "log10_chance_per_collision": {"rev-vdW-DF2": [0.0, 0.0, 0.0], "r²SCAN+rVV10": [0.0, 0.0, 0.0], "optB88-vdW": [0.0, 0.0, 0.0], "RPBE": [-0.3, -0.8, -1.1], "range": [0.3, 0.8, 1.1], "range_without_RPBE": [0.0, 0.0, 0.0]}}}, "in_rev-vdW-DF2": {"apart": {"AlClF2*": "Al to 2 Al and 1 Ni; F to 1 Al (×2)", "AlClF*": "Al to 2 Al and 2 Ni; F to 1 Al", "F*": "F to 1 Al"}, "along_the_path": {"before": {"eV_against_the_top_on_the_structures_mesh": -0.18, "parting_Al1–F4_Å": 1.83, "bonded": "Al to 3 Al and 1 Ni; F to 1 Al (×2)"}, "top": {"eV_against_the_top_on_the_structures_mesh": 0.0, "parting_Al1–F4_Å": 2.52, "bonded": "Al to 2 Al and 2 Ni; F to 1 Al (×2)"}, "after": {"eV_against_the_top_on_the_structures_mesh": -0.08, "parting_Al1–F4_Å": 3.68, "bonded": "Al to 2 Al and 2 Ni; F to 1 Al (×2)"}}, "at_the_top": {"bonds_to_the_slab_Å": {"Al1–Ni(s)": [2.34, 2.75], "Al1–Al(s)": [2.84, 2.88], "F3–Al(s)": [1.94], "F4–Al(s)": [1.75]}, "own_bonds_Å": {"Al1–Cl2": 2.1, "Al1–F3": 1.82}, "bader_charge_e": -0.67, "bader_charges_e": {"Al1": 1.97, "Cl2": -0.78, "F3": -0.95, "F4": -0.91}, "work_function_eV": {"clean": 4.89, "with_it": 5.56}, "d_band_centre_of_the_bonded_atoms_when_clean_eV": -1.53, "largest_move_of_a_slab_atom_Å": 0.33, "wavenumbers_cm-1": "96i 41 60 97 111 138 145 203 303 472 493 557", "structure_Å": "Al1 0.00 0.00 1.90; Cl2 -1.07 0.00 3.70; F3 1.30 -1.26 2.08; F4 -0.10 2.52 1.98; Al(s) 1.55 -1.66 0.20; Al(s) -1.94 0.77 -0.09; Ni(s) -1.00 -1.53 -0.16; Ni(s) 0.59 0.68 -0.26; Al(s) -0.19 3.07 0.32"}}, "notes": ["No barrier was sought between the gas and its adsorbed state."], "run_times": ["a search for a fragment's poses with the learned potential PET-MAD (68 atoms): 382 s on 16 vCPUs (AMD EPYC).", "a search for a step's saddles with the learned potential PET-MAD (68 atoms): 1,153 s on 16 vCPUs (AMD EPYC).", "rev-vdW-DF2 search for a saddle and its ends in our DFT code, with the learned potential PET-MAD choosing the steps, 2 runs (68 atoms): 198 to 2,137 s each on 16 vCPUs (AMD EPYC).", "rev-vdW-DF2 relaxation of a slab in our DFT code (64 atoms): 23 s on 16 vCPUs (AMD EPYC).", "rev-vdW-DF2 single point on a slab in our DFT code, with a search for lower electronic states, 3 runs (64 to 68 atoms): 11 to 167 s each on 16 vCPUs (AMD EPYC).", "r²SCAN+rVV10 single point on a slab in our DFT code, with a search for lower electronic states, 2 runs (64 to 68 atoms): 71 to 110 s each on 16 vCPUs (AMD EPYC).", "optB88-vdW single point on a slab in our DFT code, with a search for lower electronic states, 2 runs (64 to 68 atoms): 18 to 59 s each on 16 vCPUs (AMD EPYC).", "RPBE single point on a slab in our DFT code, with a search for lower electronic states, 2 runs (64 to 68 atoms): 17 to 35 s each on 16 vCPUs (AMD EPYC).", "searches for saddles and their ends with a learned potential, and not DFT (68 atoms): 16 s on one shared H100.", "rev-vdW-DF2 force constants of an adsorbate by finite differences in our DFT code (68 atoms): 201 s on 16 vCPUs (AMD EPYC)."]}